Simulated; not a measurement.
{"title": "On chlorinated monoclinic HfO₂(-111), with 9.2 Cl per nm², one Hf atom takes 1 NH₂ in exchange for the surface's halide", "sort": "ligand exchange", "process": "A model of a step in thermal atomic layer etching. Materials and reagents are varied systematically, so this pair needn't be a known or workable etch.", "surface": "chlorinated monoclinic HfO₂(-111), with 9.2 Cl per nm². The reacting atom is one of the top Hf atoms, chosen for its bonds to Cl. As prepared it has 4 O and 3 Cl as neighbours, of which no Cl is terminal. But the starting surface here is a rebuilt form that a search found, 0.76 eV below the prepared one in r²SCAN+rVV10, in which the Hf atom has already come out onto the surface, 3.2 Å from its site, and has 5 Cl and 1 O as neighbours. Some O and Cl have also changed sites.", "notation": "Each energy is that of its equation's right side less the left, so it's negative where energy is released. What isn't in square brackets is a gas.", "series": [{"series": "On chlorides, heavier halides and chlorinated surfaces, a metal atom takes 1 NH₂ in exchange for the surface's halide", "what_changes": "the surface", "here": "chlorinated monoclinic HfO₂(-111), with 9.2 Cl per nm²"}, {"series": "On chlorinated monoclinic HfO₂(-111), with 9.2 Cl per nm², one Hf atom takes 1 of an anionic ligand in exchange for the surface's halide", "what_changes": "the ligand", "here": "NH₂"}, {"series": "On chlorinated monoclinic HfO₂(-111), with 9.2 Cl per nm², one Hf atom takes one NH₂ after another", "what_changes": "their number", "here": 1}], "method": {"slab": "The slab was cut from the bulk crystal, with 3 trilayers, of which the lowest is held. Some of the top layer's O were each exchanged for two Cl, at places that were sought with the learned potential PET-MAD and ranked in r²SCAN+rVV10. Its back has the same ending, which is held too. For this record DFT relaxed all but the 42 held atoms of the slab's 120 (Hf₃₆O₆₀Cl₂₄), in a periodic cell of 11.87 by 12.09 Å at 114° (1.31 nm²) that is 30 Å high.", "dft": "Plane-wave PAW DFT in our DFT code, with a cutoff of 570 eV (around which the plane waves fade out), the Γ point alone, Gaussian smearing of 0.02 eV and a dipole correction. Each gas is one molecule in a box, at the same cutoff. Structures were converged on r²SCAN+rVV10's own forces, to 0.03 eV/Å unless a doubt says otherwise, by our optimiser, in which a learned potential only chooses the next point. Each energy is then a single point with a search for lower electronic states, magnetic ones included. The values in HSE06-D3(BJ), rev-vdW-DF2, RPBE and ωB97M-V are such single points on r²SCAN+rVV10's structures, and not those methods' own minima or saddles. RPBE has no dispersion term, so can put a state that dispersion binds, as it does a large adsorbed molecule, far too high.", "search": "Each changed surface was searched with the potential PET-MAD-S 1.6, learned from r²SCAN without spin, with D3(BJ) added, in 288 to 576 relaxations from random starts, short hot dynamics, ligands placed anew and hops of anions. Only forms in which every ligand is whole and bonded to the reacting atom, and no other metal atom has moved by over 1.6 Å, were counted. Those counts include a deeper search, from new starts and with more moves of anions, for the starting surface, the surface with 1 NH₂ on its Hf atom and 1 Cl fewer and the surface without its Hf atom and 4 Cl. The prepared surface stays the start unless DFT puts another form over 0.1 eV lower. The vacancy was also searched without the limit on moves, which gained 0.1 eV at most. More starts were then made from these states' forms and their relatives' (with other ligands, or more or fewer, on this slab or a like one), and most were first relaxed and ranked with a second learned potential. Such a start led DFT to the given form of [the starting surface] and [the surface with 1 NH₂ on its Hf atom and 1 Cl fewer]. This record's counts and times leave out that ranking, and the starts that weren't kept. Molecules' shapes and spins were searched with the learned potential OrbMol-v2. DFT relaxed the lowest one or few of each, and its own lowest is given. A lower form may exist."}, "known_errors": ["This sort missed our check against the temperatures at which chlorosilanes and TiCl₄ begin to etch fluoride powders, which tests only an order. Over 17 cases, the energy of an atom's whole removal from one flat face in r²SCAN+rVV10 put 28 of 38 like pairs (74%) in the measured order, where the mark was 75% and chance gives 50%. Those cases rest on seven slabs, and no other ligand or sort of surface was tested.", "A search with twice the effort and another seed led DFT to a form of one of the changed surfaces over 0.1 eV lower in 11 of 46 repeated cases (by up to 1.33 eV). Those repeats were made without any deeper search. On halides, slabs with 1.5 to 2.1 times the atoms changed 12 cases' energies by 0.076 eV on average (2.1% of their mean size), and by at most 0.22. VASP, on the same structures and where it found the same total moments, changed 26 cases' energies by 0.035 eV on average (1.3% of their mean size), and by at most 0.18. A finer k-mesh changed 24 cases' energies by 0.007 eV on average (0.2% of their mean size), and by at most 0.08.", "With two or more ligands on the atom, one search alone can miss a far lower form. ", "Molecules and crystals passed our check of the changes between like cases, against measured or tabulated enthalpies, which include the vibrations that these energies lack. r²SCAN+rVV10's mean errors, with their shares of the enthalpies' mean size, were 0.17 eV (5%) for 19 sublimations of halides, 0.10 eV (9%) for 13 gaseous dimers and adducts, 0.31 eV (33%) for 9 gas reactions that each exchange two to four F for Cl (half of it from InF₃ alone) and 0.33 eV (35%) for 4 reactions that form gaseous acetylacetonates. In the first two groups its values mostly lie above the enthalpies. On r²SCAN+rVV10's structures the four shares were 4, 8, 50 and 52% in HSE06-D3(BJ); 11, 10, 39 and 46% in rev-vdW-DF2; 43, 42, 41 and 53% in RPBE; 4, 5, 35 and 24% in ωB97M-V.", "Energies are electronic ones, extrapolated to no smearing, with no zero-point, thermal or entropy terms and no spin–orbit coupling. They hold for this slab and coverage, and the slab's size wasn't varied for this case.", "These are differences between minima. No barrier was calculated, nor any decomposition of the ligands, and each gas is the one written molecule, though some would condense or form larger ones."], "doubts": ["Its Cl are crowded, as close as about 3 Å, so taking one off also releases strain."], "values": [{"quantity": "energy to take up the last ligand from its acid", "definition": "[the starting surface] + NH₃ → [the surface with 1 NH₂ on its Hf atom and 1 Cl fewer] + HCl", "eV": {"r²SCAN+rVV10": 0.48, "HSE06-D3(BJ)": 0.5, "rev-vdW-DF2": 0.46, "RPBE": 0.41, "ωB97M-V": 0.45}, "agreement": "The 4 methods with dispersion agree on the sign, and span 0.05 eV, or 10% of r²SCAN+rVV10's value. RPBE, without dispersion, has the same sign as r²SCAN+rVV10."}, {"quantity": "energy for the atom to leave with its ligands", "definition": "[the surface with 1 NH₂ on its Hf atom and 1 Cl fewer] → [the surface without its Hf atom and 4 Cl] + HfCl₃(NH₂)", "eV": {"r²SCAN+rVV10": 2.71, "HSE06-D3(BJ)": 2.94, "rev-vdW-DF2": 2.27, "ωB97M-V": 2.93}}, {"quantity": "energy for the atom to leave as its plain halide", "definition": "[the starting surface] → [the surface without its Hf atom and 4 Cl] + HfCl₄", "eV": {"r²SCAN+rVV10": 2.27, "HSE06-D3(BJ)": 2.53, "rev-vdW-DF2": 1.85, "RPBE": 0.02, "ωB97M-V": 2.51}, "agreement": "The 4 methods with dispersion agree on the sign, and span 0.68 eV, or 30% of r²SCAN+rVV10's value."}, {"quantity": "energy of the whole removal from this site", "definition": "[the starting surface] + NH₃ → [the surface without its Hf atom and 4 Cl] + HfCl₃(NH₂) + HCl", "eV": {"r²SCAN+rVV10": 3.19, "HSE06-D3(BJ)": 3.43, "rev-vdW-DF2": 2.72, "ωB97M-V": 3.38}}], "notes": ["Around the vacancy, 1 of the surface's own O has changed site. That state's energy includes this, on which the methods can differ much."], "states": {"about": "All of these are r²SCAN+rVV10's, unless a key names another method. An atom's number is its place in the cell, and a bonded neighbour is any atom within about 1.3 times the sum of the covalent radii. A slab's gap and edges are those of the whole thin slab at its k-points, surface states and underside included, so they aren't the material's own. Where a molecule has no bound empty level, its LUMO is a state of its box. The dipole is the whole cell's, and is positive where its positive end is on top. Numbers differ from state to state. Positions are those of the reacting atom, its ligands and their bonded neighbours, or of the atoms around a vacancy, with the vacuum along +z.", "each": [{"state": "the starting surface", "formula": "Hf₃₆O₆₀Cl₂₄", "other_starts_relaxed_by_dft_lie_higher_by_eV": [0.72, 0.72, 0.75, 0.76], "bonded_neighbours_Å": {"Hf107": "O104 2.06, Cl109 2.29, Cl110 2.34, Cl120 2.50, Cl114 2.52, Cl116 2.86"}, "bonds_that_tie_it_to_the_surface_Å": {"Hf107": [2.06, 2.5, 2.52, 2.86]}, "bader_charges_e": {"Hf107": 2.5}, "gap_eV": {"r²SCAN+rVV10": 3.55, "HSE06-D3(BJ)": 4.51}, "band_edges_from_the_vacuum_eV": {"r²SCAN+rVV10": {"highest_filled": -7.9, "lowest_empty": -4.36}, "HSE06-D3(BJ)": {"highest_filled": -8.5, "lowest_empty": -4.0}}, "dipole_e_Å": -0.1, "positions_Å": "O104 6.71 9.08 15.71; Hf107 6.29 8.54 17.65; Cl109 7.94 8.76 19.23; Cl110 4.61 7.65 19.00; Cl114 7.03 6.25 16.92; Cl116 3.93 8.69 16.04; Cl120 5.54 10.93 17.63"}, {"state": "the surface with 1 NH₂ on its Hf atom and 1 Cl fewer", "formula": "Hf₃₆NH₂O₆₀Cl₂₃", "other_starts_relaxed_by_dft_lie_higher_by_eV": [0.37, 0.42, 0.43, 0.44, 0.52, 0.58], "bonded_neighbours_Å": {"Hf107": "O104 2.06, N120 2.20, Cl109 2.30, Cl115 2.35, Cl113 2.58, Cl119 2.78"}, "bonds_that_tie_it_to_the_surface_Å": {"Hf107": [2.06, 2.58, 2.78]}, "ligands'_bonds_to_metal_atoms_Å": ["NH₂: N120–Hf101 2.30, N120–Hf107 2.20"], "rise_from_its_starting_place_Å": -0.04, "bader_charges_e": {"Hf107": 2.52, "N120": -1.38, "sum over the ligands": -0.59}, "gap_eV": {"r²SCAN+rVV10": 3.59, "HSE06-D3(BJ)": 4.55}, "band_edges_from_the_vacuum_eV": {"r²SCAN+rVV10": {"highest_filled": -7.79, "lowest_empty": -4.2}, "HSE06-D3(BJ)": {"highest_filled": -8.39, "lowest_empty": -3.84}}, "dipole_e_Å": 0.01, "positions_Å": "Hf101 5.32 10.69 15.00; O104 6.72 9.05 15.65; Hf107 6.22 8.63 17.61; Cl109 7.83 8.94 19.22; Cl113 7.01 6.27 16.91; Cl115 4.55 7.79 19.03; Cl119 3.91 8.67 16.06; N120 5.56 10.70 17.29; H121 6.28 11.37 17.54; H122 4.73 11.00 17.82"}, {"state": "NH₃", "formula": "NH₃", "bonded_neighbours_Å": {"H1": "N2 1.01"}, "bader_charges_e": {"H1": 0.35, "N2": -1.05}}, {"state": "HCl", "formula": "HCl", "bonded_neighbours_Å": {"H1": "Cl2 1.28"}, "bader_charges_e": {"H1": 0.29, "Cl2": -0.29}}, {"state": "the surface without its Hf atom and 4 Cl", "formula": "Hf₃₅O₆₀Cl₂₀", "other_starts_relaxed_by_dft_lie_higher_by_eV": [0.0, 0.34, 0.34, 0.5], "bonded_neighbours_Å": {"Cl115": "Hf94 2.48, Hf101 2.60", "O104": "Hf88 1.93, Hf101 1.98", "Hf101": "O104 1.98, O98 1.98, O77 2.00, O93 2.15, O87 2.29, Cl115 2.60", "Hf94": "O99 2.06, O85 2.11, O82 2.12, O93 2.16, O73 2.22, Cl115 2.48, Cl111 2.68", "Cl108": "Hf59 2.53, Hf89 2.55", "Cl109": "Hf95 2.54, Hf100 2.62", "Hf89": "O105 2.04, O80 2.05, O85 2.20, O83 2.25, O71 2.34, Cl114 2.38, Cl108 2.55", "Hf88": "O104 1.93, O84 2.08, O92 2.14, O79 2.20, O72 2.24, O87 2.26, Cl113 2.69"}, "gap_eV": {"r²SCAN+rVV10": 3.48, "HSE06-D3(BJ)": 4.45}, "dipole_e_Å": 0.34, "positions_Å": "Hf88 2.24 9.04 14.48; Hf89 7.80 5.41 14.71; Hf94 8.46 9.37 14.71; Hf101 5.12 10.62 14.81; O104 3.85 9.27 15.52; Cl108 5.81 6.82 13.96; Cl109 3.71 5.14 16.27; Cl115 6.57 9.03 16.29"}, {"state": "HfCl₃(NH₂)", "formula": "HfNH₂Cl₃", "bonded_neighbours_Å": {"Hf1": "N5 1.98, Cl4 2.32, Cl3 2.32, Cl2 2.32"}, "bader_charges_e": {"Hf1": 2.42, "Cl2": -0.64, "Cl3": -0.63, "Cl4": -0.63, "N5": -1.33}, "homo_lumo_gap_eV": {"r²SCAN+rVV10": 4.93, "HSE06-D3(BJ)": 5.94}, "positions_Å": "Hf1 7.94 8.09 8.19; Cl2 7.48 6.15 9.38; Cl3 8.12 9.85 9.68; Cl4 6.38 8.43 6.51; N5 9.69 7.89 7.29; H6 9.82 7.72 6.30; H7 10.60 7.91 7.74"}, {"state": "HfCl₄", "formula": "HfCl₄", "bonded_neighbours_Å": {"Hf1": "Cl5 2.30, Cl4 2.30, Cl2 2.30, Cl3 2.30"}, "bader_charges_e": {"Hf1": 2.39, "Cl5": -0.6}}]}, "run_times": ["r²SCAN+rVV10 relaxation in our DFT code, with the learned potential PET-MAD choosing the steps, 24 runs (115 to 122 atoms): 49 to 303 s each on 16 vCPUs (AMD EPYC, AMD EPYC 9755, Intel Xeon).", "r²SCAN+rVV10 single point in our DFT code, with a search for lower electronic states, 24 runs (115 to 122 atoms): 109 to 499 s each on 16 vCPUs (AMD EPYC, AMD EPYC 9755, Intel Xeon).", "search for low forms with the learned potential PET-MAD and D3(BJ), 4 runs (115 to 122 atoms): 1,010 to 5,621 s each on 16 vCPUs (AMD EPYC, Intel Xeon).", "search for low forms with the learned potential PET-MAD and D3(BJ), 3 runs (115 to 120 atoms): 1,703 to 2,134 s each on 32 vCPUs (AMD EPYC, Intel Xeon).", "rev-vdW-DF2 single point in our DFT code, with a search for lower electronic states, 4 runs (115 to 122 atoms): 59 to 175 s each on 16 vCPUs (AMD EPYC, AMD EPYC 9755).", "RPBE single point in our DFT code, with a search for lower electronic states, 4 runs (115 to 122 atoms): 42 to 152 s each on 16 vCPUs (AMD EPYC, AMD EPYC 9755).", "HSE06-D3(BJ) single point in our DFT code, with a search for lower electronic states, 2 runs (120 to 122 atoms): 22 to 23 s each on one H100.", "ωB97M-V single point in our DFT code, with a search for lower electronic states, 2 runs (120 to 122 atoms): 77 to 86 s each on one H100.", "search for a molecule's low forms with the learned potential OrbMol-v2, 4 runs (2 to 7 atoms): 9 to 19 s each on 8 vCPUs (AMD EPYC, Intel Xeon).", "r²SCAN+rVV10 relaxation of a molecule in our DFT code, with the learned potential OrbMol-v2 choosing the steps, 4 runs (2 to 7 atoms): 13 to 29 s each on 16 vCPUs (AMD EPYC, Intel Xeon).", "r²SCAN+rVV10 single point of a molecule in our DFT code, with a search for lower electronic states, 4 runs (2 to 7 atoms): 37 to 81 s each on 8 vCPUs (AMD EPYC, Intel Xeon).", "rev-vdW-DF2 single point of a molecule in our DFT code, with a search for lower electronic states, 4 runs (2 to 7 atoms): 21 to 50 s each on 8 vCPUs (AMD EPYC, Intel Xeon).", "RPBE single point of a molecule in our DFT code, with a search for lower electronic states, 4 runs (2 to 7 atoms): 9 to 29 s each on 8 vCPUs (AMD EPYC, Intel Xeon).", "HSE06-D3(BJ) single point of a molecule in our DFT code, with a search for lower electronic states, 2 runs (2 to 4 atoms): 17 to 54 s each on 8 vCPUs (AMD EPYC, Intel Xeon).", "ωB97M-V single point of a molecule in our DFT code, with a search for lower electronic states, 2 runs (2 to 4 atoms): 60 to 191 s each on 8 vCPUs (AMD EPYC, Intel Xeon).", "HSE06-D3(BJ) single point in our DFT code, with a search for lower electronic states (115 atoms): 23 s on one H200.", "ωB97M-V single point in our DFT code, with a search for lower electronic states (115 atoms): 60 s on one H200.", "HSE06-D3(BJ) single point of a molecule in our DFT code, with a search for lower electronic states, 2 runs (5 to 7 atoms): 11 to 12 s each on one H100.", "ωB97M-V single point of a molecule in our DFT code, with a search for lower electronic states (7 atoms): 18 s on one H100.", "ωB97M-V single point of a molecule in our DFT code, with a search for lower electronic states (5 atoms): 16 s on one H200.", "HSE06-D3(BJ) single point in our DFT code, with a search for lower electronic states (115 atoms): 547 s on 16 vCPUs (AMD EPYC).", "ωB97M-V single point in our DFT code, with a search for lower electronic states (115 atoms): 2,744 s on 16 vCPUs (AMD EPYC)."]}